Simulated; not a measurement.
{"formula": "SrCrOsO6", "space_group": "P312", "property": "altermagnetism and spin splitting", "method": {"name": "r²SCAN", "program": "dft", "known_error": "Its classing of a given order agreed with a second analysis for all 137 antiferromagnets in our tests, so it is as sure as the calculated order and structure."}, "notes": ["The values leave out spin–orbit coupling.", "The remaining notes are on the crystal's structure and ground state.", "The ground state's two gaps alone don't show whether spin–orbit coupling has inverted the bands.", "With spin–orbit coupling a gap in r²SCAN is usually too narrow, unless the bands are inverted, so it needn't be nearer the real one than the gap without.", "The magnetic orders were compared without spin–orbit coupling, which is strong on Os, and can change which is lowest.", "r²SCAN can choose the wrong magnetic order, or give one to a crystal that really has none."], "caution": "The crystal's structure or ground state is in some doubt; see the notes after the results.", "structure": {"cell": {"a": 5.126, "c": 5.294}, "sites": [["Sr", "1a", 0, 0, 0], ["Cr", "1d", "1/3", "2/3", 0.5], ["Os", "1f", "2/3", "1/3", 0.5], ["O", "6l", 0.3899, 0.0038, 0.701]], "relaxed_in": "r²SCAN", "starting_structure": "a calculated one from the Open Quantum Materials Database"}, "values": {"is_altermagnet": false, "largest_spin_moment_within_a_sphere_μB": 2.03}, "ground_state": {"method": "r²SCAN", "program": "dft", "energy_above_hull_meV_per_atom": 66, "magnetic_order": "antiferromagnetic"}, "notes_on_the_results": {"notes": ["In the calculated order, spins are parallel out to 5.13 Å, and opposed in all of the Cr–Cr pairs at 5.29 Å and in all of the Os–Os pairs at 5.29 Å. The real crystal's pattern can be another.", "It isn't an altermagnet, since a translation takes one spin's atoms to the other's, which makes the two spins' bands the same at every k-point. None of the orders that were searched is one.", "The remaining notes are on the crystal's structure and ground state.", "Without a U, the gap in r²SCAN of a compound with moments on an open d shell can be several times too narrow."]}}